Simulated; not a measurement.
{"formula": "BaCa4Mg", "space_group": "P4/mmm", "property": "relaxed structure and formation energy", "method": {"name": "r²SCAN", "program": "dft", "known_error": "On alloys and other crystals with few anions or none in our tests, it missed measured formation enthalpies by 0.05 eV per atom and volumes by 1.5% on average. Its competing phases and elements may have used any of our builds. Put on one zero, their energies agreed within 0.13 meV per atom in nine of ten, but about one magnetic run in fifty ended in another state."}, "notes": ["A learned potential took the relaxation's first steps, and DFT finished it. No distortion of lower symmetry was looked for, except any that an order of spins or orbitals brings, so the crystal may be unstable against one.", "The hull is built from a list of measured and predicted phases of these elements, in the same method. Most of those were relaxed by a learned potential and then loosely by DFT, which in a few left the potential's cell as it was.", "The states at the Fermi level are averaged over about 0.1 eV.", "A label such as Ca1 counts that element's sites, in the structure's order.", "The formation energy is relative to bcc Ba, fcc Ca and hcp Mg.", "Our list of phases has no other structure of this formula, so none was compared."], "caution": "Some of these results are doubtful; see the notes after them.", "values": {"formation_energy_eV_per_atom": -0.004, "energy_above_hull_meV_per_atom": 29, "cohesive_energy_eV_per_atom": 2.02, "band_gap_eV": 0.0, "states_at_fermi_level_per_eV_per_atom": 0.84, "unenhanced_sommerfeld_coefficient_mJ_per_K2_per_mol_of_atoms": 1.98, "density_g_per_cm3": 2.08, "volume_Å3_per_atom": 42.85, "magnetic_order": "ferrimagnetic", "kind_of_order_is_decided_in_this_method": false, "net_moment_μB_per_formula_unit": 0.02, "dimensions_of_bonding": 3, "is_polar": false, "nearest_neighbours_Å": {"Ca–Mg": 3.44, "Ca–Ca": 3.88, "Ba–Ba": 4.02}, "neighbours": {"Ba": "4 Ba at 4.02 Å and 8 Ca at 4.32 Å [cuboctahedron]", "Ca1": "4 Mg at 3.44 Å and 9 Ca (1 at 3.88, 4 at 3.97 and 4 at 4.02 Å)", "Ca2": "8 Ca (4 at 3.97 and 4 at 4.02 Å) and 4 Ba at 4.32 Å", "Mg": "8 Ca at 3.44 Å [cube]"}, "lowest_mixture_of_other_formulas": [{"formula": "Ca", "share_of_atoms": 0.583}, {"formula": "CaMg2", "space_group": "P6_3/mmc", "share_of_atoms": 0.25, "formation_energy_eV_per_atom": -0.131, "structure_is_from": "the Materials Project"}, {"formula": "Ba", "share_of_atoms": 0.167}], "energy_above_that_mixture_meV_per_atom": 29}, "structure": {"cell": {"a": 4.017, "c": 15.931}, "sites": [["Ba", "1a", 0, 0, 0], ["Ca", "2g", 0, 0, 0.3783], ["Ca", "2h", 0.5, 0.5, 0.2042], ["Mg", "1d", 0.5, 0.5, 0.5]], "relaxed_in": "r²SCAN", "before_relaxation": {"source": "a calculated one from the Alexandria database", "space_group": "P4/mmm", "cell": {"a": 4.127, "c": 14.719}, "sites": [["Ba", "1a", 0, 0, 0], ["Ca", "2g", 0, 0, 0.3743], ["Ca", "2h", 0.5, 0.5, 0.2047], ["Mg", "1d", 0.5, 0.5, 0.5]]}}, "notes_on_the_results": {"notes": ["The magnetic order is undecided, since the lowest states are too close to rank with confidence. DFT often gives a metal weak moments that the real one lacks, so this one's may not be real."]}, "run_times": {"relaxation_and_ground_state": ["The learned potential PET-MAD, first guess at the structure, which DFT may not use (6 atoms): 13 s on 4 vCPUs (AMD EPYC).", "r²SCAN single point, 4 runs (6 atoms): from 9 s (243 k-points, light settings) to 46 s (243 k-points, spin-polarised, light settings) on 4 vCPUs (AMD EPYC), summing to 89 s.", "r²SCAN relaxation, 3 runs (6 atoms): from 19 s (324 k-points, 8 steps) to 30 s (324 k-points, spin-polarised, 5 steps) on 16 vCPUs (AMD EPYC), summing to 71 s.", "r²SCAN single point with band energies (6 atoms, 324 k-points, bands at 103 k-points, spin-polarised): 33 s on 16 vCPUs (AMD EPYC).", "Together these used 35 vCPU-minutes."]}}